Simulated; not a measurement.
{"property": "binding of a point defect to a dislocation", "host": "AlN", "host_structure": "wurtzite", "dislocation": "threading edge (a-type) dislocation", "burgers_vector": "1/3⟨11-20⟩, 3.11 Å long", "line": "[0001]", "glide_plane": "{1-100}", "form": "4 ring (rings as seen along the line)", "defect": "Sn in place of Al", "series": ["Substitutes for Al, and its vacancy, at the threading edge (a-type) dislocation (4 ring) in AlN, by defect", "Sn in place of Al at the dislocations of AlN, by dislocation"], "definition": "The defect's energy in the perfect crystal less that at its best place found at the core, each over the same cell without it, so that a positive value means attraction. The defect is defined by the atoms added and removed, and may take any shape. The main value has the Fermi level at the middle of each method's own gap, and on each side the charge that HSE06 makes stable there, among those found. The cores' own bands keep their filling.", "cell": "A periodic cell of 680 atoms, 10.0 Å long along the line, has two straight dislocations of opposite sign. Each lies 18 Å from the nearest other, and the cell was strained to cancel its mean stress, except along the line. One dislocation takes the defect.", "method": "Plane-wave PAW DFT in our DFT code, at 0 K, with no vibrations or spin–orbit coupling. Every run has a cutoff of 330 eV (the middle of its fade, and below the program's default for many elements) and Gaussian smearing of 0.01 eV. r²SCAN relaxed the structures, at its own lattice. The values in HSE06 and a dielectric-dependent r²SCAN hybrid (23.6% exact exchange, which is 1/ε∞ in r²SCAN) are single points on those. Each supercell's energy follows our DFT code's search for lower electronic states, magnetic ones included. The reference is a perfect supercell of 672 atoms with the same length along the line. Forces are under 0.02 eV/Å, at the k-point (¼, ¼, ¼). Charged cells have Kumagai and Oba's correction, with r²SCAN's static permittivity (a mean of 8.2), and the two cells are aligned by the potential at the atoms farthest from the cores. A charge counts only where our own test finds its carriers bound to the defect, and not spread through the cell or along a core. A carrier that only a hybrid's own relaxation would trap is missed.", "search": "At the core the learned potential PET-MAD made 63 relaxations, from unlike sites and from random leaps. At each charge of the main search another learned potential relaxed 42 starts. DFT relaxed 24 structures: the lowest of those and some sites picked for their strain or bonding, and at other charges its own lowest and some with a bond opened. The perfect crystal was searched likewise, with 6 in DFT.", "known_errors": "This kind of calculation missed its small check against measurements. In Si, r²SCAN binds neutral O 44% and neutral B 90% more strongly than measured, and neutral Au 53% more weakly, though measurements average over sites. A weaker check of sites, mostly against images of nitride alloys, passed with 9 of 10: in eight cases in GaN, AlN and diamond (four from one experiment) r²SCAN puts the solute on the observed side of the core, as its size alone would, and in GaN it picks the dislocation that gathers more Al, but not the one that gathers more Mg. Binding energies in other hosts, and the charge levels, are unchecked. In 15 repeats, a cell with 1.8 times the atoms changed r²SCAN's binding by 0.025 eV (3%) on average, and by up to 0.08 eV (20%) for a charged dopant in GaAs. In 5, a longer line changed it by 0.016 eV (1%) on average. In 29 random cases, two searches from different seeds, one twice as wide and neither with exchanges of atoms, gave main values within 0.05 eV in 25. For a vacancy and an interstitial in SiC they differed by 0.6 and 0.7 eV (19 and 66%). In 6 cases the energy at some charge differed by over 0.1 eV, so the other charges and the levels are less sure. On 67 bindings in 14 semiconductors, r²SCAN in VASP differed by 0.024 eV (2%) on average, and at most by 0.18 eV (43%), for Cu in InP. That leaves out five in which VASP ended in another spin state, and those in which it gave no value. In 58 tests of r²SCAN, PBEsol and RPBE on small cells, these settings gave forces within 0.5% of those at 600 eV with the default cores.", "doubts": ["Some of these results are doubtful; see the notes after them."], "charge": {"at_the_core": -1, "in_the_perfect_crystal": 1}, "binding_energy_eV": {"r²SCAN": 2.1, "HSE06": 1.55, "dielectric-dependent r²SCAN hybrid": 1.72}, "agreement": "All find attraction. They span 0.55 eV, or 31% of their mean size.", "by_charge": {"+2": {"r²SCAN at the core": "leaves holes in a band", "r²SCAN in the perfect crystal": "not calculated"}, "+1": {"r²SCAN at the core": "5 N at 2.18–2.22 Å, 0.0 μB", "r²SCAN in the perfect crystal": "4 N at 2.03–2.05 Å, 0.0 μB", "binding_eV": {"r²SCAN": 1.61, "HSE06": 1.51}}, "0": {"r²SCAN at the core": "3 N at 2.05–2.15 Å, 1.0 μB", "r²SCAN in the perfect crystal": "4 N at 2.11–2.18 Å, 1.0 μB", "binding_eV": {"r²SCAN": 3.26}}, "−1": {"r²SCAN at the core": "3 N at 2.09–2.20 Å, 0.0 μB", "r²SCAN in the perfect crystal": "3 N at 2.16 Å, 0.0 μB", "binding_eV": {"r²SCAN": 5.03, "HSE06": 4.96}}, "−2": {"r²SCAN at the core": "3 N at 2.08–2.20 Å, 1.0 μB, but not stable while the clean core is neutral, so the core itself may hold these carriers", "r²SCAN in the perfect crystal": "not calculated"}, "−3": {"r²SCAN at the core": "3 N at 2.07–2.22 Å, 0.0 μB, but not stable while the clean core is neutral, so the core itself may hold these carriers", "r²SCAN in the perfect crystal": "not calculated"}}, "charge_levels": {"about": "Transitions between the charges that count, in eV above the perfect crystal's valence edge, so with no shallow, hydrogen-like ones. HSE06 has only the charges that r²SCAN makes stable, or nearly so, in or near its gap, at the core or in the crystal. The core's are given only within the window in which the clean core stays neutral, as judged by the clean array's bands and by opening a bond to trap two carriers, with like trials of one. Here it's narrowed by a deeper trap, which separate runs found by relaxing a guest's charged form without the guest.", "r²SCAN": {"crystal's_gap": 4.91, "in_the_perfect_crystal": {"+1/−1": 3.92}, "window": [0.56, 3.09], "at_the_core": {"+1/−1": 2.21}, "binding_eV_with_the_Fermi_level_at_the_window's_ends": [1.61, 3.37]}, "HSE06": {"crystal's_gap": 5.59, "in_the_perfect_crystal": {"+1/−1": 4.5}, "window": [0.63, 3.72], "at_the_core": {"+1/−1": 2.78}, "binding_eV_with_the_Fermi_level_at_the_window's_ends": [1.51, 3.4]}}, "by_place": {"about": "r²SCAN's binding at each unlike place that it relaxed, with the charge +1 there and in the perfect crystal.", "columns": ["x from the core's middle (Å)", "y", "the clean site's volume (% over the crystal's)", "nearest atoms", "binding (eV)"], "rows": [[0.0, 0.3, 8.5, "5 N at 2.18–2.22 Å", 1.61], [0.1, 0.3, 8.5, "5 N at 2.15–2.36 Å", 1.38], [3.4, 0.6, 7.6, "4 N at 2.06–2.11 Å", 0.97], [-1.8, 1.4, 12.4, "4 N at 2.04–2.32 Å", 0.96], [13.2, -0.7, -1.1, "4 N at 2.02–2.04 Å", -0.11, "between the dislocations"], [0.0, -2.5, -8.9, "4 N at 1.98–2.02 Å", -0.65]]}, "structures_in_r²SCAN": {"about": "Of the main states. Atoms are given in Å from the guest, with z along the line, and at the core y normal to {1-100}. The crystal's nearest neighbours are 1.89 Å apart. A Löwdin charge depends on its basis, and suits only a comparison of the two places.", "clean_core": {"period_ang": 4.98, "in_4.98_ang_of_line": {"rings_of_3_4_5_or_7_atoms": {"4": 2}, "atoms_without_their_four_usual_neighbours": {"Al bonded to 5 N": 1, "N bonded to 5 Al": 1}}, "shortest_and_longest_bonds_ang": {"Al–N": [1.82, 2.23]}, "least_and_greatest_bond_angle_deg": [71, 149]}, "at_the_core": {"ang_from_the_core's_middle": 2.4, "side": "away from the extra half-plane (stretched)", "clean_site's_Voronoi_volume_percent_over_the_crystal's": 12.4, "clean_site's_neighbours": {"N": 4}, "electron's_potential_energy_at_the_clean_site_over_the_far_atoms'_eV": -0.94, "nearest_atoms": "3 N at 2.09–2.20 Å", "ang_off_its_site": 0.27, "host_atoms_that_moved_over_0.3_bonds": 3, "Lowdin_charge_e": 0.96, "moment_added_to_the_cell_muB": 0.0, "charge_correction_eV": 0.06, "atoms": ["Sn 0.00 0.00 0.00", "N -0.24 0.31 2.06", "N 0.17 2.10 -0.58", "N -2.03 -0.56 -0.63", "Al 0.80 -2.52 0.00", "N 2.77 -1.17 -0.64", "Al -1.83 -0.50 2.49", "N -0.30 0.33 -3.12", "Al -2.16 -2.32 0.00", "Al -1.87 -0.51 -2.51", "Al 0.13 2.00 -2.50", "Al 0.12 2.02 2.50", "N 0.87 -2.49 1.90", "Al -1.48 2.97 0.02", "Al 1.93 2.75 0.01"]}, "in_the_perfect_crystal": {"nearest_atoms": "4 N at 2.03–2.05 Å", "ang_off_its_site": 0.0, "host_atoms_that_moved_over_0.3_bonds": 0, "Lowdin_charge_e": 1.47, "moment_added_to_the_cell_muB": 0.0, "charge_correction_eV": 0.06, "atoms": ["Sn 0.00 0.00 0.00", "N 0.00 1.93 -0.63", "N -1.67 -0.97 -0.63", "N 1.67 -0.96 -0.62", "N 0.00 0.00 2.05", "N 0.00 0.00 -3.03", "Al -1.59 -0.92 -2.54", "Al 0.00 1.84 -2.54", "Al 1.59 -0.92 -2.54", "Al -1.59 -0.92 2.56", "Al 0.00 1.84 2.56", "Al 1.59 -0.92 2.56", "Al -1.59 2.75 0.02", "Al -3.18 0.00 0.02", "Al 3.18 0.00 0.02", "Al 1.59 2.75 0.02", "Al 1.58 -2.75 0.02", "Al -1.58 -2.75 0.02"]}}, "notes_on_the_results": {"doubts": ["With the guest replaced by Al again, the dislocation relaxed up to 0.46 eV below the clean cell in r²SCAN. In every method such a fall is taken off the binding of each state whose core has changed in that way, which for the main one is 0.23 eV in r²SCAN, 0.29 eV in HSE06 and 0.58 eV in the dielectric-dependent r²SCAN hybrid. A state that is only about halfway there is unsure by the whole fall, and a level includes any difference between its two charges' falls.", "Atoms over two bonds from the defect moved by up to 0.7 Å, so the core has shifted or been rebuilt, and the value holds for one defect in each 10 Å of line."]}, "run_times": ["r²SCAN relaxation of the host alone in the dipole's cell, with a search for lower electronic states, in our DFT code (680 atoms): 462 s on 16 vCPUs (AMD EPYC).", "a search of a defect's sites and shapes, with the learned potential PET-MAD, 2 runs (672 to 680 atoms): 255 to 283 s each on 16 vCPUs (AMD EPYC, Intel Xeon).", "r²SCAN relaxation of the defect in the dipole's cell, with a search for lower electronic states, in our DFT code, 24 runs (680 atoms): 23 to 76 s each on one H100.", "relaxations with a learned potential, and not DFT, 10 runs (672 to 680 atoms): 4 to 35 s each on one shared H100.", "r²SCAN relaxation of the host after the guest has left, in the dipole's cell, with a search for lower electronic states, in our DFT code, 8 runs (680 atoms): 23 to 35 s each on one H100.", "HSE06 single point of the defect in the dipole's cell, with a search for lower electronic states, in our DFT code, 4 runs (680 atoms): 40 to 43 s each on one H100.", "HSE06 single point of the host alone in the dipole's cell, with a search for lower electronic states, in our DFT code (680 atoms): 38 s on one H200.", "HSE06 single point of the host after the guest has left, in the dipole's cell, with a search for lower electronic states, in our DFT code (680 atoms): 46 s on one H100.", "r²SCAN relaxation of carriers that the clean core traps, in the dipole's cell, with a search for lower electronic states, in our DFT code, 4 runs (680 atoms): 784 to 5,592 s each on 16 vCPUs (AMD EPYC, Intel Xeon).", "r²SCAN relaxation of the host after the guest has left, in the dipole's cell, with a search for lower electronic states, in our DFT code (680 atoms): 2,333 s on 16 vCPUs (Intel Xeon).", "HSE06 single point of carriers that the clean core traps, in the dipole's cell, with a search for lower electronic states, in our DFT code (680 atoms): 1,411 s on 32 vCPUs (Intel Xeon).", "HSE06 single point of the host after the guest has left, in the dipole's cell, with a search for lower electronic states, in our DFT code (680 atoms): 1,830 s on 32 vCPUs (Intel Xeon).", "dielectric-dependent r²SCAN hybrid single point of the defect in the dipole's cell, with a search for lower electronic states, in our DFT code (680 atoms): 55 s on one H100.", "dielectric-dependent r²SCAN hybrid single point of the host alone in the dipole's cell, with a search for lower electronic states, in our DFT code (680 atoms): 60 s on one H200.", "dielectric-dependent r²SCAN hybrid single point of the host after the guest has left, in the dipole's cell, with a search for lower electronic states, in our DFT code (680 atoms): 58 s on one H100.", "r²SCAN relaxation of the host alone in the perfect supercell, with a search for lower electronic states, in our DFT code (672 atoms): 371 s on 16 vCPUs (AMD EPYC).", "r²SCAN relaxation of the defect in the perfect supercell, with a search for lower electronic states, in our DFT code, 6 runs (672 atoms): 23 to 62 s each on one H100.", "HSE06 single point of the defect in the perfect supercell, with a search for lower electronic states, in our DFT code, 2 runs (672 atoms): 39 to 40 s each on one H100.", "HSE06 single point of the host alone in the perfect supercell, with a search for lower electronic states, in our DFT code (672 atoms): 45 s on one H200.", "dielectric-dependent r²SCAN hybrid single point of the defect in the perfect supercell, with a search for lower electronic states, in our DFT code (672 atoms): 52 s on one H100.", "dielectric-dependent r²SCAN hybrid single point of the host alone in the perfect supercell, with a search for lower electronic states, in our DFT code (672 atoms): 54 s on one H200."]}